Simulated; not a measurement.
{"formula": "Eu3In2P4", "space_group": "Pnnm", "property": "relaxed structure and ground state", "method": {"name": "PBEsol", "program": "dft", "in_general": "The crystal is relaxed with density functional theory in a plane-wave PAW code, using PBEsol, a GGA functional, with spin. DFT starts from a learned potential's guess (PET-MAD or PET-OMat) where that lies near the starting structure, and from the starting structure too where the guess goes far. A few collinear magnetic orders are tried wherever a moment survives, and the relaxation keeps the starting symmetry unless such an order lowers it. All this is at 0 K, for perfectly ordered crystals, without zero-point energy, spin–orbit coupling, a Hubbard U or long-range dispersion forces.", "caveats": ["PBEsol puts Eu's filled 4f levels too high, which narrows the gap of a compound of divalent Eu or closes it, and its volume can be 10% too small."]}, "notes": ["PBEsol puts Eu's filled 4f levels too high, which narrows the gap of a compound of divalent Eu or closes it, and its volume can be 10% too small."], "caution": "Some of these results are doubtful; see the notes after them.", "values": {"volume_Å3_per_atom": 23.7, "density_g_per_cm3": 6.3, "formation_energy_eV_per_atom": -0.913, "band_gap_eV": 0.0, "magnetic_order": "ferromagnetic", "net_spin_moment_μB_per_formula_unit": 20.9, "largest_atomic_spin_moment_μB": 6.7}, "structure": {"cell": {"a": 6.391, "b": 15.725, "c": 4.245}, "sites": [["Eu", "2a", 0, 0, 0], ["Eu", "4g", 0.2956, 0.1968, 0], ["In", "4g", 0.1475, 0.4099, 0], ["P", "4g", 0.2185, 0.8276, 0], ["P", "4g", 0.2519, 0.5707, 0]], "relaxed_in": "PBEsol", "starting_structure": "a measured one from the Crystallography Open Database", "before_relaxation": {"space_group": "Pnnm", "cell": {"a": 6.699, "b": 16.097, "c": 4.271}, "sites": [["Eu", "2a", 0, 0, 0], ["Eu", "4g", 0.2901, 0.1985, 0], ["In", "4g", 0.1376, 0.4138, 0], ["P", "4g", 0.2395, 0.8324, 0], ["P", "4g", 0.2425, 0.5687, 0]]}}, "measured": ["Measured at 90 K: a = 6.699 Å, b = 16.097 Å and c = 4.271 Å (Jiang et al., Inorganic Chemistry, 2005; COD 4309280). The relaxed volume is 7.4% smaller. In the measured cell, the relaxed fractional coordinates put every atom within 0.17 Å of its measured place."], "notes_on_the_results": {"notes": ["Relaxed Eu₃In₂P₄: space group Pnnm, 18 atoms in the primitive cell, 23.70 Å³ per atom, 6.30 g/cm³", "Neighbours: Eu1 has 6 P (4 at 2.87 and 2 at 3.05 Å), 4 In at 3.40 Å and 2 Eu at 3.63 Å [EuP₆ octahedron, angles 85 to 95°]. Eu2 has 6 P at 2.92 to 3.31 Å, 3 In (1 at 3.48 and 2 at 3.52 Å) and 1 Eu at 3.63 Å [EuP₆ octahedron, uneven bonds, angles 80 to 97°]. In has 4 P (1 at 2.57, 1 at 2.62 and 2 at 2.63 Å), 1 In at 3.40 Å and 5 Eu (2 at 3.40, 1 at 3.48 and 2 at 3.52 Å) [InP₄ tetrahedron, angles 98 to 113°]. P1 has 2 In at 2.63 Å (108° apart) and 5 Eu at 2.96 to 3.31 Å. P2 has 2 In at 2.57 and 2.62 Å and 4 Eu (2 at 2.87 and 2 at 2.92 Å).", "Formation energy: −0.913 eV per atom, from bcc Eu (space group Im-3m, antiferromagnetic in PBEsol), tetragonal In (space group I4/mmm) and black P (space group Cmce; measured enthalpies usually start from red P or else from white P, which lies higher).", "Magnetism: ferromagnetic, with a net moment of 20.90 μB per formula unit (μ₀M = 1.142 T). The moments within atomic spheres, whose radii are about 0.4 of each atom's shortest bond and so grow with it, are Eu1 6.62, Eu2 6.70, P2 −0.04 μB.", "This is the lowest state found from 11 collinear starts. On the structure relaxed from parallel spins, rougher runs with fewer k-points give the states these energies in meV per Eu, by the share of pairs that are opposed: parallel, 0; none of Eu1–Eu2 at 3.63 Å and all of Eu2–Eu2 at 4.18 Å, +13.1; half of Eu1–Eu2 at 3.63 Å and all of Eu2–Eu2 at 4.18 Å, +17.8; all of Eu1–Eu2 at 3.63 Å and none of Eu2–Eu2 at 4.18 Å, +20. With each relaxed and with the full k-points, the best other state lies 12.7 meV per Eu higher. The list leaves out further states, from +21 up.", "Band gap (PBEsol): none, as the valence and conduction bands overlap, by at least 0.34 eV. The density of states at the Fermi level, averaged over about 0.1 eV, is 0.26 per eV per atom. Its spin polarisation is 64%, in favour of the majority spin. It isn't a half-metal: the minority spin has a gap of 0.79 eV, but the Fermi level lies 0.20 eV above it. But PBEsol puts europium's filled 4f states too high, which often closes a gap, and makes what is said of the two spins unreliable. The electrons here nearly fill whole bands, so the real crystal may well be a semiconductor."], "on_the_method": {"caveats": ["The density of states at the Fermi level, averaged over about 0.1 eV, is 0.26 per eV per atom. Its spin polarisation is 64%, in favour of the majority spin. It isn't a half-metal: the minority spin has a gap of 0.79 eV, but the Fermi level lies 0.20 eV above it. But PBEsol puts europium's filled 4f states too high, which often closes a gap, and makes what is said of the two spins unreliable."]}}, "run_times": {"this_calculation": ["PBEsol single point, 6 runs (18 atoms, spin-polarised): from 20 s to 69 s (both of those: 84 k-points, light settings) on 4 vCPUs, summing to 3.5 min.", "PBEsol single point, 11 runs (spin-polarised): from 12 s (18 atoms, 84 k-points, light settings) to 64 s (72 atoms, 54 k-points, light settings) on 16 vCPUs, summing to 6.2 min.", "PBEsol relaxation, 2 runs (18 atoms, spin-polarised): 24 s (84 k-points, 6 steps) and 62 s (216 k-points, 4 steps) on 16 vCPUs.", "PBEsol single point with band energies, 3 runs (18 atoms, 216 k-points, spin-polarised): from 28 s (bands at 7 k-points) to 80 s (bands at 126 k-points) on 16 vCPUs (Intel Xeon), summing to 2.3 min.", "Together these used 2.9 vCPU-hours."]}}